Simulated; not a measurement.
{"formula": "C14H18N6", "space_group": "P-1", "property": "effective masses", "method": {"name": "r²SCAN+rVV10 without spin–orbit coupling or phonons, as the bare bands' conductivity masses, averaged over each edge's carriers at 300 K", "program": "The DFT code and BoltzTraP2 26.3.1"}, "notes": ["A carrier's mass is the harmonic mean over directions.", "The distance to the next band is the least at one k-point, among the states within 0.1 eV of the edge.", "Values are capped at 50 mₑ. A heavier mass is only rough, and the interpolation's noise can make it far too light.", "Coordinates of k are in the reciprocal axes of the conventional cell.", "The remaining notes are on the crystal's structure and ground state.", "In a crystal of molecules, the gap in r²SCAN+rVV10 was typically 35 to 45% narrower than by G₀W₀ in our tests."], "structure": {"cell": {"a": 6.557, "b": 6.95, "c": 7.467, "alpha": 77.98, "beta": 67.3, "gamma": 78.71}, "sites": [["C", "2i", 0.0133, 0.2187, 0.1879], ["C", "2i", 0.0879, 0.1615, 0.8432], ["C", "2i", 0.1558, 0.878, 0.0884], ["C", "2i", 0.1633, 0.1019, 0.0214], ["C", "2i", 0.2275, 0.8226, 0.7481], ["C", "2i", 0.2404, 0.0444, 0.6782], ["C", "2i", 0.3056, 0.7604, 0.9224], ["H", "2i", 0.0241, 0.3773, 0.1371], ["H", "2i", 0.0706, 0.1783, 0.3119], ["H", "2i", 0.0962, 0.3207, 0.7924], ["H", "2i", 0.1948, 0.0914, 0.5482], ["H", "2i", 0.3002, 0.601, 0.9749], ["H", "2i", 0.3365, 0.1304, 0.9725], ["H", "2i", 0.3368, 0.738, 0.6305], ["H", "2i", 0.411, 0.0758, 0.637], ["H", "2i", 0.4783, 0.7882, 0.8775], ["N", "2i", 0.2397, 0.8256, 0.2556], ["N", "2i", 0.2509, 0.6513, 0.3284], ["N", "2i", 0.2698, 0.4942, 0.4083]], "relaxed_in": "r²SCAN+rVV10", "starting_structure": "a measured one from the Crystallography Open Database"}, "values": {"electron_mass_mₑ": 3.4, "electron_masses_by_direction_mₑ": {"at 11° from [1−11]": 1.6, "at 15° from [10−1]": 6.1, "at 22° from [111]": 11}, "electron_density_of_states_mass_mₑ": 4.0, "effective_density_of_conduction_states_at_300_K_per_cm3": 2e+20, "conduction_bottom_at": "Γ", "distance_to_the_next_conduction_band_eV": 0.23, "hole_mass_mₑ": 3.3, "hole_masses_by_direction_mₑ": {"at 4° from a": 1.2, "at 6° from [01−1]": 11, "at 14° from [1−1−1]": "over 50"}, "hole_density_of_states_mass_mₑ": 5.3, "effective_density_of_valence_states_at_300_K_per_cm3": 3.1e+20, "valence_top_at": "zone-boundary point k = (0.5, 0, 0.5)", "distance_to_the_next_valence_band_eV": 0.16}, "ground_state": {"method": "r²SCAN+rVV10", "program": "dft", "energy_above_hull_meV_per_atom": 236, "magnetic_order": "none"}, "notes_on_the_results": {"notes": ["Holes, whose edge lies at the zone-boundary point k = (0.5, 0, 0.5): 1.24 mₑ at 4° from a, 11.0 at 6° from [01−1] and 63 at 14° from [1−1−1], with a harmonic mean of 3.30. Their density-of-states mass, with all bands and valleys, is 5.30 mₑ. At the edge's own wavevector, the next band lies 0.36 eV lower. Among the states within 0.1 eV of the edge, that vertical distance falls to about 0.16 eV."], "on_the_method": {"known_error": "We have no test on crystals of molecules or on bands as narrow as its electrons' and holes', whose masses depend strongly on the functional, and whose real carriers often hop as small polarons."}}, "run_times": {"this_property": ["r²SCAN+rVV10 single point with band energies, 5 runs (38 atoms, 36 k-points): from 11 s (bands at 91 k-points) to 18 s (bands at 320 k-points) on 16 vCPUs, summing to 78 s.", "BoltzTraP2, band interpolation and Boltzmann transport (38 atoms, 5 bands, 621 irreducible k-points): 7 s on 4 vCPUs (AMD EPYC).", "Together these used 21 vCPU-minutes."]}}